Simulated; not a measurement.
{"formula": "CaMnO3", "space_group": "P6_322", "property": "electric field gradients and quadrupole couplings", "method": {"name": "r²SCAN+U (U = 1.7 eV on Mn)", "program": "dft", "known_error": "In our tests on 74 crystals, none a known magnet or with a U, 83 quadrupole couplings lay typically 10% from the measured ones, but small ones can be far off, and in four salts with nearly degenerate d orbitals Fe's Mössbauer splittings were mostly 1.6 to 3 times too large."}, "notes": ["The gradients are for atoms at rest. Vzz is the tensor's principal value of largest size. A coupling is the size of eQVzz/h, for the isotope's tabulated quadrupole moment Q (Stone, IAEA, INDC(NDS)-0833, 2021).", "The gradients are those of the magnetic state, whose order, uneven filling of the orbitals or slight distortion can give a site a gradient or an asymmetry that the structure's symmetry forbids. Where it makes a site's atoms differ, the largest is given. An NQR line leaves out the hyperfine field of that order, which would split it.", "The remaining notes are on the crystal's structure and ground state.", "In our tests on oxides, the gap in r²SCAN with a U missed measured ones by 0.5 eV on average, and was about as often too wide as too narrow.", "r²SCAN+U can choose the wrong magnetic order, or give one to a crystal that really has none."], "caution": "The crystal's structure or ground state is in some doubt; see the notes after the results.", "structure": {"cell": {"a": 5.448, "c": 4.911}, "sites": [["Ca", "2c", "1/3", "2/3", 0.25], ["Mn", "2b", 0, 0, 0.25], ["O", "6g", 0.7329, 0, 0]], "relaxed_in": "r²SCAN+U (U = 1.7 eV on Mn)", "starting_structure": "a calculated one from the Alexandria database"}, "values": {"sites": {"Ca": {"Vzz_1e21_V_per_m2": 0.6, "asymmetry": 0.0, "isotope": "43Ca", "quadrupole_coupling_size_MHz": 0.592, "highest_NQR_line_MHz": 0.127}, "Mn": {"Vzz_1e21_V_per_m2": -2.0, "asymmetry": 0.0, "Vzz_axis": "along c", "isotope": "55Mn", "quadrupole_coupling_size_MHz": 16.0, "highest_NQR_line_MHz": 4.79}, "O": {"Vzz_1e21_V_per_m2": -7.69, "asymmetry": 0.0, "isotope": "17O", "quadrupole_coupling_size_MHz": 4.76, "highest_NQR_line_MHz": 1.43}}}, "ground_state": {"method": "r²SCAN+U", "program": "dft", "energy_above_hull_meV_per_atom": 25, "magnetic_order": "antiferromagnetic"}, "notes_on_the_results": {"notes": ["By Löwdin's projections, Mn's d orbitals hold 5.03 electrons, and dxy + dx²−y² − (dxz + dyz)/2 − dz² is −0.01, with z along the axis of Vzz. These counts move charge from anions to cations, so they compare only between sites with like neighbours, and to about 0.03 electron. A positive imbalance makes Vzz more positive, but uneven p orbitals, which aren't counted, often outweigh it.", "The remaining notes are on the crystal's structure and ground state.", "Another structure of this formula, one from the Materials Project in space group Pnma, lies 12 meV per atom below the crystal."]}, "run_times": {"this_property": ["r²SCAN+U single point with electric field gradients (10 atoms, 392 k-points, spin-polarised): 54 s on 4 vCPUs (AMD EPYC).", "r²SCAN+U single point (10 atoms, 392 k-points, spin-polarised): 30 s on 4 vCPUs (AMD EPYC).", "Together these used 5.6 vCPU-minutes."]}}